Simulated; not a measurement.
{"material": "amorphous Sr₃₁B₂₈Al₂₃Si₁₈ oxynitride with 42% N", "nominal_atomic_percent": {"Al": 10.52, "B": 12.81, "N": 22.79, "O": 31.47, "Si": 8.23, "Sr": 14.18}, "how_its_cells_were_made": "The learned potential PET-MAD-S 1.6 cooled 6 melts of about 98 atoms (starting temperature 3600 to 4300 K) at 100 to 120 K/ps, with its pressure corrected to DFT's, to 45% of their starting temperature, and then to 300 K in a few ps. VASP, in r²SCAN+rVV10 without spin, then relaxed each glass's atoms and volume at 0 K. Springs kept the hot anions from pairing. So fast a quench leaves more disorder than a real glass has, and the composition may really crystallise or unmix.", "caution": "Some of these results are doubtful; see the notes after them.", "cell": "Number 5 of 6. One cell's values scatter about the glass's.", "atoms_in_the_cell": {"Al": 10, "B": 13, "N": 23, "O": 32, "Si": 9, "Sr": 14}, "structure": {"method": "A learned potential's quench, last relaxed in r²SCAN+rVV10 by our DFT code.", "cubic_cell_side_angstrom": 10.996, "positions_angstrom": {"Al": [[9.73, 6.96, 2.71], [10.3, 9.58, 2.27], [0.77, 4.7, 1.9], [2.55, 3.26, 3.8], [1.71, 8.44, 6.65], [7.01, 6.07, 3.62], [7.4, 10.72, 9.2], [8.23, 2.11, 7.66], [10.22, 9.53, 5.02], [0.34, 1.77, 0.88]], "B": [[7.92, 6.47, 6.18], [9.94, 2.72, 9.5], [4.5, 1.78, 2.65], [4.79, 7.06, 0.83], [8.59, 0.15, 6.61], [0.71, 0.72, 3.84], [5.92, 10.75, 6.78], [5.6, 8.02, 2.72], [1.81, 8.1, 9.28], [6.83, 1.86, 0.11], [4.6, 6.25, 7.58], [3.71, 9.05, 1.87], [10.11, 3.17, 3.22]], "N": [[10.98, 2.16, 10.09], [2.22, 9.17, 8.43], [4.02, 5.12, 7.24], [0.09, 10.55, 3.7], [5.37, 7.22, 8.01], [2.11, 6.79, 6.05], [3.55, 0.67, 10.06], [4.61, 0.8, 1.78], [0.94, 5.73, 0.26], [2.93, 9.79, 0.99], [4.78, 10.83, 7.89], [10.48, 8.03, 1.28], [4.31, 2.58, 3.67], [2.4, 4.49, 2.54], [1.48, 1.75, 4.11], [9.55, 3.21, 4.43], [8.13, 6.26, 2.28], [10.63, 3.15, 1.97], [5.06, 8.38, 1.4], [7.38, 0.37, 7.42], [7.97, 1.56, 0.95], [6.36, 0.93, 10.04], [8.92, 3.32, 8.86]], "O": [[7.0, 8.98, 9.15], [8.74, 10.4, 5.5], [6.97, 4.37, 4.22], [7.58, 3.03, 6.32], [1.27, 4.54, 7.61], [2.71, 7.14, 9.71], [6.3, 3.16, 0.22], [5.38, 6.66, 3.16], [3.42, 4.64, 10.42], [9.46, 6.37, 10.37], [10.51, 0.2, 1.06], [8.02, 7.21, 7.37], [5.69, 6.34, 0.15], [2.05, 0.78, 7.49], [2.99, 9.65, 6.13], [4.79, 2.54, 8.42], [9.83, 8.36, 3.79], [9.62, 1.01, 7.1], [3.47, 6.62, 1.06], [3.43, 8.78, 3.21], [6.33, 9.28, 6.62], [0.1, 9.09, 6.46], [8.88, 10.57, 10.15], [8.54, 10.0, 1.8], [8.73, 5.35, 6.04], [2.49, 3.98, 5.45], [7.03, 6.82, 5.26], [5.57, 0.36, 5.55], [2.03, 1.5, 1.04], [6.19, 8.89, 3.53], [0.46, 7.93, 9.63], [10.92, 5.75, 3.01]], "Si": [[2.39, 5.21, 6.58], [10.83, 7.04, 10.98], [2.56, 5.91, 10.85], [3.07, 10.51, 7.58], [4.89, 1.09, 9.15], [8.88, 0.2, 0.7], [3.25, 0.43, 0.71], [6.7, 8.2, 7.76], [8.23, 3.96, 5.15]], "Sr": [[5.65, 4.57, 9.4], [4.69, 4.41, 1.76], [0.54, 2.48, 6.28], [7.05, 0.08, 3.48], [8.51, 4.21, 0.77], [4.41, 9.13, 9.98], [10.2, 5.76, 8.15], [4.75, 7.98, 5.3], [3.37, 10.97, 4.17], [5.07, 2.91, 6.0], [2.01, 6.82, 3.44], [7.78, 7.94, 0.46], [0.12, 10.61, 8.91], [2.36, 2.81, 9.32]]}}, "density": {"method": "The volume that VASP's r²SCAN+rVV10 gave after the learned potential's quench.", "known_error": "It was 4% from the measured density (root mean square) in 45 oxide glasses and dense films.", "g_per_cm3": 3.4}, "thermal_conductivity": {"method": "Calculated by the harmonic theory of Allen and Feldman, in r²SCAN+rVV10 without spin, by our plane-wave PAW DFT code. That relaxed the cell's atoms again at its volume, to 0.003 eV/Å, and found its force constants by perturbation theory, at 500 eV and Γ. They were interpolated to 4×4×4 wavevectors, with the long-ranged forces of the Born charges. A mode's diffusivity sums its couplings to the others by the heat flux, and we gave that sum's delta function a Gaussian's standard deviation of 1.4 meV, which is four spacings of the lower half of the modes. The modes have Bose–Einstein statistics, and the structure is frozen at every temperature. Anharmonicity, the long free paths of sound waves, any electrons' heat and a film's interfaces are left out.", "known_error": "It usually reads low, and it failed its check on films. For about 55 bulk oxide glasses at room temperature, it gave a median 0.8 of the measured value, and 0.65 to 1.1 for eight in ten. About a quarter of those were measured as diffusivities, which we multiplied by our own heat capacities. For 19 oxide and nitride films the median was 0.8 too, but that range was 0.5 to 1.6, and it predicted the changes between one laboratory's films no better than assuming none. In–Zn and In–Ga–Zn oxides read 0.45 to 0.75, and no oxide of Hf or Zr could be checked. Other temperatures are nearly unchecked, and the cold values can be much lower still, as Si₃N₄'s was at 100 K.", "at_300_k_w_per_m_k": 0.681, "along_x_y_and_z_at_300_k_w_per_m_k": [0.628, 0.721, 0.695], "by_temperature_w_per_m_k": {"100 K": 0.36, "150 K": 0.489, "200 K": 0.576, "250 K": 0.637, "300 K": 0.681, "400 K": 0.738, "500 K": 0.771, "600 K": 0.792}}, "dielectric_response": {"method": "Perturbation theory in r²SCAN+rVV10 by our DFT code, on a shifted 2×2×2 mesh, with the ions' part from the harmonic modes at Γ. One soft mode can dominate that part in a cell.", "known_error": "These weren't themselves checked against measurements. In 356 oxide cells both constants were a median 2% above those of a method in VASP, whose static constant erred by about 25% against measured oxides. That one was 1.6 to 1.8 times too high for five of nine films with much La or Zr, and only 0.4 to 0.6 of the four highest measured constants, those of Nb₂O₅, SrTa₂O₆, LaLuO₃ and a bismuth borate.", "electronic_dielectric_constant": 3.24, "static_dielectric_constant": 9.26, "mean_born_charges_e": {"Al": 2.58, "B": 1.83, "N": -2.19, "O": -1.93, "Si": 3.13, "Sr": 2.46}}, "notes_on_the_results": {"caution": ["In this cell, as last relaxed in r²SCAN+rVV10 by our DFT code, boron has only two neighbours within 2 Å at 5 of 13 sites. The learned potential's fast quench often leaves such atoms, which a real glass needn't have. In r²SCAN+rVV10, cells with them typically have a harmonic mode at 1,800 to 2,100 cm⁻¹, which cells without them lack."]}, "run_times": ["r²SCAN+rVV10 relaxation, perturbation theory with a field and Allen–Feldman sums in our DFT code (101 atoms): 434 s on 16 vCPUs (Intel Xeon)."]}